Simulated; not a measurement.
{"formula": "Na5FeCl8", "space_group": "Cmmm", "property": "magnetic ordering temperature, exchange couplings and magnons", "method": {"name": "r²SCAN+U+rVV10 (U = 2.5 eV on Fe) fit to collinear orders' energies, with a classical Monte Carlo", "program": "The DFT code and UppASD 6.0.2", "known_error": "On oxides and fluorides with a U it was mostly too low, and came within a quarter of the measured ordering temperature for 7 of 9 in our first test but only 1 of 11 in a second, where it gave 0.1 to 2 times the measured one, and it was far too high for a ferromagnetic iodide."}, "notes": ["These values belong to the calculated collinear order, which may well not be the real one, and another order would have others.", "The couplings are from the energies of collinear orders, with the relaxed crystal held. 10 runs were made, in cells of up to 28 atoms. The k-meshes have 16 to 27 points.", "The model leaves out anisotropy, which can hold a collinear order against a small gain.", "The Curie–Weiss temperature is much rougher than an ordering temperature, and can have the wrong sign where couplings compete.", "A coupling's neighbours are the number of such pairs that an atom of its first site has, on average.", "With the same couplings, quantum spins S would have mean-field and Curie–Weiss temperatures (S + 1)/S times as large as these classical ones.", "With a U the couplings and magnons may still be too strong. Classical spins order too low, which can hide that in the temperature.", "The remaining notes are on the crystal's structure and ground state.", "In our tests on five chlorides and bromides, the gap in r²SCAN with a U was up to 1.5 eV too narrow.", "r²SCAN+U+rVV10 can choose the wrong magnetic order, or give one to a crystal that really has none."], "caution": "Some of these results are doubtful; see the notes after them.", "structure": {"cell": {"a": 7.765, "b": 10.97, "c": 7.827}, "sites": [["Na", "2a", 0, 0, 0], ["Na", "8m", 0.25, 0.25, 0.2424], ["Fe", "2d", 0, 0, 0.5], ["Cl", "4i", 0, 0.2488, 0], ["Cl", "4j", 0, 0.2223, 0.5], ["Cl", "8o", 0.2197, 0, 0.2845]], "relaxed_in": "r²SCAN+U+rVV10 (U = 2.5 eV on Fe)", "starting_structure": "a calculated one, made by putting other elements into a structure from the Materials Project or the Crystallography Open Database and relaxing it with the learned potential PET-OMat"}, "values": {"neel_temperature_K": null, "mean_field_temperature_K": null, "curie_weiss_temperature_K": -4.1, "model_keeps_the_order": false, "magnon_bandwidth_meV": null, "mean_spins_with_what_they_induce_μB": {"Fe": 5.0}, "chief_couplings": [{"pair": "Fe–Fe", "distance_Å": 6.72, "neighbours": 4, "spins": "half opposed", "J_meV": -0.13}, {"pair": "Fe–Fe", "distance_Å": 7.77, "neighbours": 2, "spins": "opposed", "J_meV": -0.14}, {"pair": "Fe–Fe", "distance_Å": 7.83, "neighbours": 2, "spins": "opposed", "J_meV": -0.13}]}, "ground_state": {"method": "r²SCAN+U+rVV10", "program": "dft", "energy_above_hull_meV_per_atom": 9, "magnetic_order": "antiferromagnetic"}, "notes_on_the_results": {"notes": ["They are fitted to E = −Σ J e·e over pairs of unit vectors, so a positive J favours parallel spins. There are 3 couplings, out to 7.8 Å, which take in those of longer bonds. The fit misses the energies by 0.01 meV per spin, where those energies span 0.80 meV per spin.", "All of one atom's couplings add up to: Fe +0.53 meV. In such a sum each counts as positive where it favours this order. In the model, parallel spins lie 0.79 meV per spin above this order, with the structure held.", "Cooled in UppASD, the model ends in a spiral or canted state, 0.06 meV per spin below this order. That gain is 18.7% of the cooled state's energy. In that state the Fe–Fe pairs at 6.72 Å that are parallel in this order have a mean cosine of −0.50, and the Fe–Fe pairs at 7.77 Å that are opposed in this order have a mean cosine of −0.50.", "In a classical Monte Carlo (UppASD) the cooled state orders at 1.5 K, against 2.5 K in mean field. Since that state isn't the collinear order that was calculated, neither of its temperatures is given as a value."]}, "run_times": {"this_property": ["r²SCAN+U+rVV10 single point, 10 runs (28 atoms, spin-polarised): from 8 s to 16 s (both of those: 16 k-points) on 16 vCPUs (Intel Xeon), summing to 2.0 min.", "UppASD, classical Heisenberg Monte Carlo temperature scan with the model's ground state (2 spins and 8 couplings per cell, supercells of some thousands of spins): 22 s on 16 vCPUs (AMD EPYC).", "Together these used 37 vCPU-minutes."]}}